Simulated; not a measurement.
{"formula": "KBH4", "space_group": "P4_2/nmc", "property": "an error bar on a formation energy", "method": {"name": "BEEF-vdW's ensemble, starting from the crystal as relaxed in r²SCAN", "program": "VASP 6.6.1", "settings": {"compare": "elements"}, "run_in": "BEEF-vdW", "as_run": ["Energies in BEEF-vdW, by VASP. Each spread is one standard deviation over its ensemble of functionals, with the structures and densities held.", "The crystal was relaxed again in BEEF-vdW, and its volume grew by 8.3%."], "by_quantity": ["formation energy: BEEF-vdW, with its ensemble's spread"], "in_general": "The crystal, its elements and competing phases are relaxed in BEEF-vdW, a trained functional with an ensemble of variants (Wellendorff et al., 2012). Of our 124 nonmagnetic compounds, 65% had a measured enthalpy within one spread. BEEF-vdW's formation enthalpies were 0.18 eV per atom too shallow for insulators, 0.12 for carbides, nitrides and borides, and about right for intermetallics. The spread misses errors that all variants share, as in NiO. VASP gives the energies, their parts, forces and stresses, and ASE makes the ensemble's members from the parts. Our own scripts step the structures to their minima, take differences between phases, and work out the members' spread and shares.", "caveats": ["At room temperature it is cubic, with its BH₄ ions oriented at random. This is the ordered tetragonal form that it takes when cold."]}, "notes": ["Energies in BEEF-vdW, by VASP. Each spread is one standard deviation over its ensemble of functionals, with the structures and densities held.", "It wasn't set against any competing phase."], "caution": "Some of these results are doubtful; see the notes after them.", "structure": {"origin_choice": 2, "cell": {"a": 4.676, "c": 6.555}, "sites": [["K", "2a", 0.75, 0.25, 0.75], ["B", "2b", 0.75, 0.25, 0.25], ["H", "8g", 0.25, 0.5362, 0.6423]], "relaxed_in": "r²SCAN", "starting_structure": "a measured one, of the deuterated compound, from the Crystallography Open Database"}, "values": {"formation_energy_in_BEEF-vdW_in_eV_per_atom": "-0.407 (relaxed again to a volume 8% larger than its ground state's)", "spread_of_the_formation_energy_over_BEEF-vdW's_ensemble_in_eV_per_atom": "0.101 (relaxed again to a volume 8% larger than its ground state's)"}, "notes_on_the_results": {"notes": ["The crystal was relaxed again in BEEF-vdW, and its volume grew by 8.3%.", "Formation energy: −0.407 eV per atom, with a spread of 0.101, from bcc K (space group Im-3m), α-rhombohedral B (space group R-3m) and H₂ molecules.", "In BEEF-vdW the crystal relaxed again to a volume 8% larger than its ground state's. So a difference from a value for the ground state's structure may be partly the structure's."], "on_the_method": {"uncertainty_of_the_calculation": {"formation energy": "0.1 eV per atom"}}}, "run_times": {"this_calculation": ["VASP, BEEF-vdW single point (12 atoms, 36 k-points, light settings): 11 s on 16 vCPUs (AMD EPYC).", "The learned potential PET-OMat, finite-difference Hessian to precondition DFT's relaxation, 3 runs (12 atoms): 8 to 10 s each on 4 vCPUs (AMD EPYC), summing to 27 s.", "VASP, BEEF-vdW relaxation, 3 runs (12 atoms): from 30 s (36 k-points, 3 steps) to 47 s (150 k-points, 3 steps) on 16 vCPUs (Intel Xeon), summing to 1.9 min.", "VASP, BEEF-vdW single point with its error ensemble, 4 runs: from 20 s (12 atoms, 150 k-points) to 2.4 min (2 atoms, 1 k-point) on 16 vCPUs, summing to 3.7 min.", "Together these used 94 vCPU-minutes."]}}